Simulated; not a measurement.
{"material": "amorphous SiO₂ on GaP", "family": "amorphous insulators on silicon, germanium and other cubic channels", "design": {"channel": "GaP", "host": "Si", "guest": null, "share": 0.1, "nitrogen": 0}, "what": "band alignment of amorphous SiO₂ and GaP(001), as the mean of 10 stacks", "method": "A stack is periodic, with two abrupt interfaces on GaP(001), and has no native oxide, interlayer, hydrogen or fixed charge. Both of the channel's faces end in Ga. The insulator has just enough extra anions to take the electrons of the faces' cut bonds. The insulator was melted and quenched between the faces by the learned potential PET-MAD, with every mass set to 25 u, under restraints that keep the channel whole, its back bonds free of anions, the anions apart and the film unpolarised. Then r²SCAN relaxed it for up to about eight steps at one k-point, with the channel's inner planes held, and lined up the two sides by the potentials at their atoms. The insulator's edges are medians over 6 cells of the glass alone, which PET-MAD quenched and r²SCAN relaxed. They are from PBE0 with 1/ε∞ of exact exchange, in one snapshot of PET-MAD's zero-point and 300 K vibrations. The channel's edges are HSE06's at r²SCAN's lattice, with the valence edge raised as spin–orbit coupling raises r²SCAN's. The code is our DFT code, but for the channel's lattice and spin–orbit shift and the glass's ε∞, which are VASP's. The optical permittivity is from r²SCAN in VASP.", "check_against_measurements": {"summary": "This method failed its check, against internal photoemission from one group on 12 channels and photoemission from seven groups on silicon. Between channels, a change in the insulator's conduction edge over the channel's valence edge was 0.68 eV off (root mean square), where 0.5 was allowed and predicting no change gives 0.70. A change of insulator was 0.69 eV off for electrons, against 0.64, and 0.87 for holes, against 0.92. Without silica, both were about twice as far off as predicting no change. Against internal photoemission, the conduction edges of insulators other than silica lay 0.5 eV too low on silicon, on average, and 0.5 eV too high on germanium. Barriers for holes were 0.7 eV too high on average, and Al₂O₃'s and HfO₂'s on silicon 0.9 to 2.3 eV too high. Nine of the alloy channels weren't compared, SiGe among them. The channel's gap, which the barrier for electrons subtracts, is unchecked, as are the density, the permittivity and the bonds.", "properties": {}}, "caveats": ["The potential feels no long-range field, and it sets where the ions near the interface end up, and so the interface's dipole. Melting eight pairs again in r²SCAN moved their mean barriers by up to 0.7 eV, and the standard errors leave that out.", "A stack has a gap if r²SCAN gives it over 0.3 eV at its one k-point. The others are averaged in, and the mean is unsound if they are the majority.", "By our own rule, a cell is partly crystallised if its cations' strongest Bragg peak is over half a perfect crystal's. Glassy ones have 0.15 to 0.4 of it, and some lie between.", "The hybrid's gaps of these glasses can miss those of real films by about 2 eV either way. Silica's is 9.9 eV against a measured 8.9 (Afanas'ev and Stesmans, 2000)."], "percent_of_stacks_with_a_gap": 100.0, "channel_gap_ev": 2.237, "values": {"electron_barrier_ev": 3.518, "hole_barrier_ev": 4.075, "insulator_gap_ev": 9.83, "density_g_cm3": 2.308, "optical_permittivity": 2.179}, "standard_errors_of_sampling": {"electron_barrier_ev": 0.254, "hole_barrier_ev": 0.242, "insulator_gap_ev": 0.192, "density_g_cm3": 0.033, "optical_permittivity": 0.02}, "standard_deviation_between_stacks_ev": 0.678, "with_the_glass_edges_from": {"r2scan": {"electron_barrier_ev": 2.315, "hole_barrier_ev": 1.587}, "hse06": {"electron_barrier_ev": 2.545, "hole_barrier_ev": 2.478}, "dielectric_dependent_pbe0_at_rest": {"electron_barrier_ev": 3.636, "hole_barrier_ev": 4.332}}, "partly_crystallised_but_counted_with_the_rest": {"stacks": "0 of 10", "cells_of_the_glass": "0 of 6"}, "definitions": "The barrier for holes is the channel's valence edge less the insulator's, and that for electrons is the insulator's conduction edge less the channel's. By our own rule, the glass's valence edge passes over one filled level for every 20 anions, which in oxides usually puts it 0.2 to 0.7 eV under the highest, and with nitrogen can put it further. Its conduction edge passes over up to as many empty levels that are spread over fewer than ten atoms.", "run_times": ["r²SCAN and HSE06 on the channel's crystal in our DFT code (8 atoms): 15 s on 16 vCPUs (AMD EPYC).", "melt, quench and vibrations of the glass with PET-MAD, 6 runs (117 atoms): 2,438 to 2,602 s each on 4 vCPUs (AMD EPYC).", "r²SCAN relaxation of the glass in our DFT code, 6 runs (117 atoms): 114 to 294 s each on 16 vCPUs (AMD EPYC, Intel Xeon).", "levels of the glass in our DFT code, once with HSE06 and twice with dielectric-dependent PBE0, 6 runs (117 atoms): 205 to 374 s each on 16 vCPUs (AMD EPYC, Intel Xeon).", "melt and quench of the insulator on the channel with PET-MAD, 10 runs (235 atoms): 798 to 3,102 s each on 16 vCPUs (AMD EPYC, Intel Xeon).", "r²SCAN relaxation of the stack in our DFT code, 10 runs (235 atoms): 134 to 556 s each on 16 vCPUs (AMD EPYC, Intel Xeon)."]}